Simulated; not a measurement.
{"formula": "Sr2Si5N8", "space_group": "Pmn2_1", "property": "the gap, split-off energies, and Rashba and valley splittings of an insulator", "method": {"name": "a study of the band edges with spin–orbit coupling, starting from the crystal as relaxed in r²SCAN", "program": "dft", "settings": {"functional": "r2SCAN"}, "run_in": "r²SCAN with spin–orbit coupling", "as_run": ["The DFT code calculated the crystal again in r²SCAN with spin–orbit coupling, self-consistently and with no atom moved."], "in_general": "The DFT code finds the band edges self-consistently with spin–orbit coupling, on the ground state's structure. A Rashba or other linear coefficient is half the slope at which the spins' branches part, from where time reversal joins them. In r²SCAN, split-off energies lie typically 5% under the measurements in Carrier and Wei (arXiv:cond-mat/0403409). One giant Rashba splitting matches Sakano's photoemission (arXiv:1205.3005). The gaps are too narrow. The DFT code gives the levels and spins. Our own scripts take their differences and slopes, and take the crystal field out of a split-off energy by Hopfield's model."}, "notes": ["The DFT code calculated the crystal again in r²SCAN with spin–orbit coupling, self-consistently and with no atom moved."], "structure": {"cell": {"a": 5.707, "b": 6.834, "c": 9.331}, "sites": [["Sr", "2a", 0, 0.117, 0], ["Sr", "2a", 0, 0.1285, 0.3682], ["Si", "2a", 0, 0.5801, 0.9071], ["Si", "2a", 0, 0.5982, 0.4663], ["Si", "2a", 0, 0.9453, 0.6907], ["Si", "4b", 0.2482, 0.6672, 0.1854], ["N", "2a", 0, 0.414, 0.5951], ["N", "2a", 0, 0.5746, 0.0965], ["N", "2a", 0, 0.8093, 0.8462], ["N", "2a", 0, 0.8255, 0.5299], ["N", "4b", 0.2473, 0.0872, 0.6964], ["N", "4b", 0.2494, 0.5559, 0.3573]], "relaxed_in": "r²SCAN", "starting_structure": "a calculated one from the Materials Project"}, "values": {"band_gap_with_spin–orbit_coupling_in_r²SCAN_in_eV": 3.73, "split-off_energy_of_the_valence_edge_in_r²SCAN_in_eV": null, "spin_splitting_at_the_valence_edge_in_r²SCAN_in_meV": 2, "linear_coefficient_of_the_valence_edge's_spin_splitting_in_r²SCAN_in_eV_Å": null, "share_of_Rashba's_pattern_in_the_valence_edge's_spins_in_r²SCAN_in_%": null, "share_of_the_valence_edge's_spins_on_one_axis_in_r²SCAN_in_%": null, "overall_share_of_the_valence_edge's_spins_on_one_axis_in_r²SCAN_in_%": null, "split-off_energy_of_the_conduction_edge_in_r²SCAN_in_eV": null, "spin_splitting_at_the_conduction_edge_in_r²SCAN_in_meV": 0, "linear_coefficient_of_the_conduction_edge's_spin_splitting_in_r²SCAN_in_eV_Å": 0.02, "share_of_Rashba's_pattern_in_the_conduction_edge's_spins_in_r²SCAN_in_%": 0, "share_of_the_conduction_edge's_spins_on_one_axis_in_r²SCAN_in_%": null, "overall_share_of_the_conduction_edge's_spins_on_one_axis_in_r²SCAN_in_%": null, "valley_splitting_of_the_valence_edge_in_r²SCAN_in_meV": 0}, "notes_on_the_results": {"notes": ["Band gap with the coupling: 3.73 eV, indirect, from a point near k = (0, 0.17, 0) to the zone-boundary point k = (0, 0.5, 0), against 3.73 eV without it. At the valence edge's k-point the direct gap is only 34 meV wider. Here k is in the reciprocal axes of the conventional cell.", "Without the coupling, neither edge is a threefold level that lies clear of the other bands, so no split-off energy is given.", "Spins at the valence edge: the band's two branches lie 2.3 meV apart. The edge lies 0.153 Å⁻¹ from Γ, where time reversal makes them meet, and 33 meV higher than the band there. That is more than the splitting, so the edge has been moved by something else, and no linear coefficient describes it.", "Spins at the conduction edge: the band's two branches lie within 1 meV of each other. Near the zone-boundary point k = (0, 0.5, 0) they have no splitting that is linear in k, or one with a coefficient under 0.05 eV Å. The fit gives about 0.015, which is too small for this tool to resolve."]}, "run_times": {"this_calculation": ["r²SCAN+SOC single point with band energies (30 atoms, 36 k-points, with a search for the band edges over many further k-points): 90 s on 16 vCPUs (AMD EPYC)."]}}